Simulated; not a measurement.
{"formula": "Mg4PuN5", "space_group": "I4/m", "property": "band gap", "method": {"name": "HSE06, without phonons or spin–orbit coupling", "program": "dft", "known_error": "We have no test on such magnets, and in our tests on four magnetic dioxides of actinides HSE06 missed the measured gap by 0.3 eV on average."}, "notes": ["Whether the gap is direct is judged in the zone of the magnetic cell, which is 4 times as large as the crystal's primitive cell and folds its bands.", "Spin–orbit coupling, which is left out, splits a partly filled f shell, and may change this gap markedly.", "The remaining notes are on the crystal's structure and ground state.", "A partly filled 5f shell has several states in r²SCAN, and a calculation can end in one that is up to 0.1 eV per atom above the lowest, with another gap and another ranking of the magnetic orders.", "r²SCAN puts the filled 5f levels of plutonium too high and the empty ones too low, so the real gap may be much wider than r²SCAN's.", "r²SCAN can choose the wrong magnetic order, or give one to a crystal that really has none."], "caution": "The crystal's structure or ground state is in some doubt; see the notes after the results.", "values": {"band_gap_eV": 2.26, "gap_type": "indirect, but nearly direct", "least_direct_gap_eV": 2.28, "band_gap_with_spin_orbit_eV": null}, "structure": {"cell": {"a": 6.914, "c": 4.528}, "sites": [["Mg", "8h", 0.199, 0.4031, 0], ["Pu", "2a", 0, 0, 0], ["N", "2b", 0, 0, 0.5], ["N", "8h", 0.0877, 0.7178, 0]], "relaxed_in": "r²SCAN", "starting_structure": "a guess, made by putting other elements into another crystal's structure, and relaxing or resizing it with learned potentials"}, "ground_state": {"method": "r²SCAN", "program": "dft", "energy_above_hull_meV_per_atom": 0, "band_gap_eV": 1.21, "band_gap_with_spin_orbit_eV": 0.9, "magnetic_order": "antiferromagnetic"}, "notes_on_the_results": {"notes": ["HSE06 with spin–orbit coupling isn't set up here for magnets. The change that the coupling makes in r²SCAN would leave a gap of 1.95 eV, but what it does to this partly filled shell there needn't hold in HSE06.", "The remaining notes are on the crystal's structure and ground state.", "The ground state's moments on plutonium are the spins alone, without the orbital moments that spin–orbit coupling brings. The real moments on plutonium, and their order, may be quite different, or they may vanish.", "The ground state's band edges weren't searched for again with spin–orbit coupling, so its gap with that may be too wide."]}, "run_times": {"this_property": ["HSE06 single point with band energies, 2 runs (40 atoms, 3×3×3 k-mesh, bands at 6 k-points, spin-polarised): 7.7 to 9.1 min each on 32 vCPUs (Intel Xeon).", "PBEsol+U single point, 2 runs (40 atoms, 2×2×2 k-mesh, spin-polarised): 39 to 64 s each on 4 vCPUs (Intel Xeon).", "PBEsol+U search for the lowest filling of the orbitals (40 atoms, 2×2×2 k-mesh, spin-polarised, light settings): 6.0 min on 4 vCPUs (Intel Xeon).", "Together these used 9.4 vCPU-hours."]}}